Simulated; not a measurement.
{"formula": "ReBrCl6", "space_group": "C2/c", "property": "electric field gradients and quadrupole couplings", "method": {"name": "r²SCAN+rVV10", "program": "dft", "known_error": "In our tests on 74 crystals, none a known magnet or with a U, 83 quadrupole couplings lay typically 10% from the measured ones, but small ones can be far off, and in four salts with nearly degenerate d orbitals Fe's Mössbauer splittings were mostly 1.6 to 3 times too large."}, "notes": ["The gradients are for atoms at rest. Vzz is the tensor's principal value of largest size. A coupling is the size of eQVzz/h, for the isotope's tabulated quadrupole moment Q (Stone, IAEA, INDC(NDS)-0833, 2021). A site's number counts its element's sites in the structure's order. The gradients are calculated with harder PAW data than usual, which can change the gradients at elements other than Re by about a tenth.", "Spin–orbit coupling is left out, which can move the gradients at and beside Re. In our tests it moved some heavy elements' by next to nothing, and Bi's in Bi₂Se₃ by over half.", "The remaining notes are on the crystal's structure and ground state.", "Without a U, the gap in r²SCAN+rVV10 of a compound with moments on an open d shell can be several times too narrow.", "The magnetic orders were compared without spin–orbit coupling, which is strong on Re, and can change which is lowest.", "r²SCAN+rVV10 can choose the wrong magnetic order, or give one to a crystal that really has none."], "caution": "Some of these results are doubtful; see the notes after them.", "structure": {"cell": {"a": 12.561, "b": 6.776, "c": 10.534, "beta": 108.72}, "sites": [["Re", "4c", 0.25, 0.25, 0], ["Br", "4e", 0, 0.4627, 0.25], ["Cl", "8f", 0.0919, 0.063, 0.9155], ["Cl", "8f", 0.1386, 0.4575, 0.4698], ["Cl", "8f", 0.2382, 0.2163, 0.21]], "relaxed_in": "r²SCAN+rVV10", "starting_structure": "a calculated one from the Alexandria database"}, "values": {"sites": {"Re": {"Vzz_1e21_V_per_m2": 3.4, "asymmetry": 0.69, "isotope": "187Re", "quadrupole_coupling_size_MHz": 159, "highest_NQR_line_MHz": 44.3}, "Br": {"Vzz_1e21_V_per_m2": 129, "asymmetry": 0.01, "isotope": "79Br", "quadrupole_coupling_size_MHz": 961, "highest_NQR_line_MHz": 481}, "Cl1": {"Vzz_1e21_V_per_m2": 12.4, "asymmetry": 0.34, "isotope": "35Cl", "quadrupole_coupling_size_MHz": 24.5, "highest_NQR_line_MHz": 12.5}, "Cl2": {"Vzz_1e21_V_per_m2": -21.3, "asymmetry": 0.8, "isotope": "35Cl", "quadrupole_coupling_size_MHz": 42.1, "highest_NQR_line_MHz": 23.2}, "Cl3": {"Vzz_1e21_V_per_m2": 12.3, "asymmetry": 0.36, "isotope": "35Cl", "quadrupole_coupling_size_MHz": 24.3, "highest_NQR_line_MHz": 12.4}}}, "ground_state": {"method": "r²SCAN+rVV10", "program": "dft", "energy_above_hull_meV_per_atom": 47, "magnetic_order": "antiferromagnetic"}, "notes_on_the_results": {"notes": ["By Löwdin's projections, Re's d orbitals hold 5.25 electrons, and dxy + dx²−y² − (dxz + dyz)/2 − dz² is +0.18, with z along the axis of Vzz. These counts move charge from anions to cations, so they compare only between sites with like neighbours, and to about 0.03 electron. A positive imbalance makes Vzz more positive, but uneven p orbitals, which aren't counted, often outweigh it.", "The gradients are those of the magnetic state, whose order, uneven filling of the orbitals or slight distortion can give a site a gradient or an asymmetry that the structure's symmetry forbids. Where it makes a site's atoms differ, the largest is given. Vzz runs from +3.10 to +3.40 at Re. An NQR line leaves out the hyperfine field of that order, which would split it.", "Where the asymmetry is near 1, Vzz's sign and axis say little.", "The remaining notes are on the crystal's structure and ground state.", "In its magnetic order, a distortion shifts atoms by up to 0.01 Å, which is averaged out in the structure that is given."]}, "run_times": {"this_property": ["r²SCAN+rVV10 single point with electric field gradients (32 atoms, 54 k-points, spin-polarised, 800 eV cutoff): 12 min on 16 vCPUs (Intel Xeon).", "r²SCAN+rVV10 single point (32 atoms, 54 k-points, spin-polarised): 3.4 min on 16 vCPUs (Intel Xeon).", "Together these used 4.2 vCPU-hours."]}}